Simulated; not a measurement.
{"formula": "La6As3SeS2", "space_group": "C2/m", "property": "relaxed structure and formation energy", "method": {"name": "r²SCAN+rVV10", "program": "dft"}, "notes": ["A learned potential took the relaxation's first steps, and DFT finished it. No distortion of lower symmetry was looked for, except any that an order of spins or orbitals brings, so the crystal may be unstable against one.", "The hull is built from a list of measured and predicted phases of these elements, in the same method. Most of those were relaxed by a learned potential and then loosely by DFT, which in a few left the potential's cell as it was.", "The states at the Fermi level are averaged over about 0.1 eV.", "A label such as La1 counts that element's sites, in the structure's order.", "The formation energy is relative to double hcp La, grey As, trigonal Se and orthorhombic S₈.", "Our list of phases has no other structure of this formula, so none was compared."], "values": {"formation_energy_eV_per_atom": -2.151, "energy_above_hull_meV_per_atom": 5, "cohesive_energy_eV_per_atom": 5.77, "band_gap_eV": 0.0, "states_at_fermi_level_per_eV_per_atom": 0.38, "unenhanced_sommerfeld_coefficient_mJ_per_K2_per_mol_of_atoms": 0.9, "density_g_per_cm3": 5.97, "volume_Å3_per_atom": 27.82, "magnetic_order": "none", "dimensions_of_bonding": 3, "is_polar": false, "nearest_neighbours_Å": {"La–As": 3.0, "La–S": 3.01, "La–Se": 3.06}, "neighbours": {"La1": "3 S (1 at 3.01 and 2 at 3.02 Å) and 3 As at 3.04 Å [LaS₃As₃ octahedron]", "La2": "3 As (1 at 3.00 and 2 at 3.04 Å), 2 S at 3.02 Å and 1 Se at 3.07 Å [LaAs₃S₂Se octahedron]", "La3": "3 As (2 at 3.00 and 1 at 3.03 Å), 1 S at 3.02 Å and 2 Se at 3.06 Å [LaAs₃SSe₂ octahedron]", "As1 and As2": "6 La at 3.00 to 3.04 Å", "Se": "6 La (4 at 3.06 and 2 at 3.07 Å)", "S": "6 La (1 at 3.01 and 5 at 3.02 Å)"}, "lowest_mixture_of_other_formulas": [{"formula": "La3AsS2", "space_group": "Immm", "share_of_atoms": 0.5, "formation_energy_eV_per_atom": -2.275, "structure_is_from": "Alexandria"}, {"formula": "La3As2Se", "space_group": "Immm", "share_of_atoms": 0.5, "formation_energy_eV_per_atom": -2.037, "structure_is_from": "Alexandria"}], "energy_above_that_mixture_meV_per_atom": 5}, "structure": {"cell": {"a": 18.65, "b": 4.291, "c": 8.559, "beta": 102.85}, "sites": [["La", "4i", 0.1672, 0, 0.0822], ["La", "4i", 0.169, 0, 0.5859], ["La", "4i", 0.4991, 0, 0.2441], ["As", "2a", 0, 0, 0], ["As", "4i", 0.3342, 0, 0.6672], ["Se", "2c", 0, 0, 0.5], ["S", "4i", 0.3328, 0, 0.1662]], "relaxed_in": "r²SCAN+rVV10", "before_relaxation": {"source": "a calculated one from the Alexandria database", "space_group": "C2/m", "cell": {"a": 18.725, "b": 4.309, "c": 8.575, "beta": 102.98}, "sites": [["La", "4i", 0.1675, 0, 0.0818], ["La", "4i", 0.169, 0, 0.5862], ["La", "4i", 0.4988, 0, 0.2439], ["As", "2a", 0, 0, 0], ["As", "4i", 0.3343, 0, 0.6673], ["Se", "2c", 0, 0, 0.5], ["S", "4i", 0.3328, 0, 0.1664]]}}, "notes_on_the_results": {"notes": ["Through its 3 As and 3 S, La1 shares edges with 12 La, and corners with 6 La (La–S/As–La 178 to 180°). Through its 3 As, 1 Se and 2 S, La2 shares edges with 12 La, and corners with 6 La (La–As/S/Se–La 178 to 180°). Through its 3 As, 2 Se and 1 S, La3 shares edges with 12 La, and corners with 6 La (La–As/S/Se–La 179 to 180°).", "No lower state came from starting with parallel spins."], "on_the_method": {"known_error": "On compounds with a large volume per atom in our tests, it missed measured formation enthalpies by 0.06 eV per atom and volumes by 1.7% on average. Its competing phases and elements may have used any of our builds. Put on one zero, their energies agreed within 0.13 meV per atom in nine of ten, but about one magnetic run in fifty ended in another state."}}, "run_times": {"relaxation_and_ground_state": ["The learned potential PET-MAD, first guess at the structure, which DFT may not use (12 atoms): 14 s on 4 vCPUs (AMD EPYC).", "r²SCAN+rVV10 single point (12 atoms, 36 k-points, spin-polarised): 23 s on 4 vCPUs (AMD EPYC).", "r²SCAN+rVV10 single point, 4 runs (12 atoms): from 8 s (108 k-points, light settings) to 19 s (288 k-points) on 16 vCPUs (AMD EPYC), summing to 52 s.", "r²SCAN+rVV10 relaxation (12 atoms, 135 k-points, 4 steps): 16 s on 16 vCPUs (AMD EPYC).", "r²SCAN+rVV10 single point with band energies (12 atoms, 162 k-points, bands at 204 k-points): 24 s on 16 vCPUs (AMD EPYC).", "Together these used 27 vCPU-minutes."]}}